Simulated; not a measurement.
{"formula": "MgCdSi2As4", "space_group": "I-4", "property": "piezoelectric response", "method": {"name": "r²SCAN, from the Berry phases and stresses of strained cells, the Born charges and the vibrations at Γ, at 0 K", "program": "dft", "known_error": "In our tests of r²SCAN on three crystals like wurtzite, d₃₃ was 2 to 20% from the measured one, and a soft crystal's coefficients, or those whose electrons' and atoms' parts largely cancel, can be much further off."}, "notes": ["The coefficients are the independent ones of one domain, in Voigt's notation, with x along a and y in the plane of a and b. e is for a held strain, and d for a free crystal.", "The remaining notes are on the crystal's structure and ground state.", "The gap in r²SCAN is typically 20 to 30% too narrow, by our tests."], "caution": "Some of these results are doubtful; see the notes after them.", "values": {"largest_longitudinal_e_C_per_m2": 0.11, "largest_longitudinal_d_pC_per_N": 1.3, "largest_shear_d_pC_per_N": 2.4, "size_of_hydrostatic_d_pC_per_N": 0.0, "largest_longitudinal_g_mV_m_per_N": 11.7, "largest_thickness_coupling_k2_percent": 0.1, "largest_shear_thickness_coupling_k2_percent": 0.3, "largest_clamped_film_e31f_C_per_m2": 0.12, "largest_harvesting_figure_GPa": 0.1, "e_C_per_m2": {"e14": 0.11, "e15": 0.03, "e31": 0.06, "e36": 0.04}, "d_pC_per_N": {"d14": 2.3, "d15": 0.7, "d31": 1.0, "d36": 1.0}, "elastic_constants_GPa": {"C11": 105, "C12": 48.3, "C13": 54.5, "C33": 83.6, "C44": 46.8, "C66": 40.8, "C16": -0.8}}, "structure": {"cell": {"a": 5.912, "c": 10.823}, "sites": [["Mg", "2a", 0, 0, 0], ["Cd", "2c", 0, 0.5, 0.25], ["Si", "2b", 0, 0, 0.5], ["Si", "2d", 0, 0.5, 0.75], ["As", "8g", 0.2114, 0.2535, 0.6229]], "relaxed_in": "r²SCAN", "starting_structure": "a calculated one from the Open Quantum Materials Database"}, "ground_state": {"method": "r²SCAN", "program": "dft", "energy_above_hull_meV_per_atom": 0, "magnetic_order": "none"}, "notes_on_the_results": {"notes": ["The longitudinal e is largest in size along (x, y, z) = (0.69, 0.44, 0.58), at +0.11 C/m². Of that, −0.58 comes from the electrons with the atoms held, and +0.69 from the atoms' shifts.", "A plate's most nearly longitudinal thickness vibration has a coupling k² of up to 0.1%, with the plate's normal along (x, y, z) = (0.70, 0.43, 0.57). Along it, the static permittivity with the cell held is 12.2, and the stiffness against stretching is 126 GPa. A shear thickness vibration's k² is up to 0.3%, with the normal along (x, y, z) = (0.80, 0.60, 0.00).", "In a film that its substrate holds in the plane, the transverse coefficient e₃₁,f, which is the charge on its faces for a stretch in the plane, is up to 0.12 C/m² in size, with the film's normal along (x, y, z) = (−0.29, 0.77, 0.57). The harvesting figure e₃₁,f²/ε is up to 0.1 GPa, with the normal along (x, y, z) = (−0.29, 0.77, 0.57), where the film's relative permittivity is 12.2.", "In size, the largest longitudinal d is 1.3 pC/N, along (x, y, z) = (0.71, 0.40, 0.58). The largest voltage coefficient g of a plate with electrodes on its faces, which is d over the free crystal's permittivity, both along its normal, is 11.7 mV m/N, along (x, y, z) = (0.71, 0.40, 0.58). The largest shear coefficient of any cut is 2.4 pC/N in size, with the field along (x, y, z) = (0.14, 0.99, 0.00), and the shear in the plane normal to the field. The crystal isn't polar, so an equal pressure on all sides gives no polarisation.", "The electrons' and the atoms' parts largely cancel, so e and the figures that follow from it are rough."]}, "run_times": {"this_property": ["r²SCAN DFPT Γ-point phonons, permittivity and Born charges with their ground state (8 atoms, 75 k-points, 672-point k-mesh for the field's response in a reduced basis): 9.8 min on 16 vCPUs (AMD EPYC).", "r²SCAN single point with Berry-phase polarisation, 3 runs (8 atoms, 6×6×6 k-mesh): 41 to 50 s each on 4 vCPUs, summing to 2.2 min.", "r²SCAN single point with Berry-phase polarisation, 2 runs (8 atoms, 6×6×6 k-mesh): 15 to 72 s each on 16 vCPUs (AMD EPYC).", "Together these used 3.2 vCPU-hours."]}}